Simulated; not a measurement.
{"formula": "Tl2MgSnSe4", "space_group": "I-42m", "property": "relaxed structure and formation energy", "method": {"name": "r²SCAN+rVV10", "program": "our DFT code", "known_error": "On compounds with a large volume per atom in our tests, it missed measured formation enthalpies by 0.06 eV per atom and volumes by 1.7% on average. Its competing phases and elements may have used any of our builds. Put on one zero, their energies agreed within 0.13 meV per atom in nine of ten, but about one magnetic run in fifty ended in another state."}, "notes": ["A learned potential took the relaxation's first steps, and DFT finished it. No distortion of lower symmetry was looked for, except any that an order of spins or orbitals brings, so the crystal may be unstable against one.", "The values with spin–orbit coupling rest on a further run, with no atom moved. All the others leave it out. In our tests on six compounds, our DFT code and VASP differed by 0.01 eV per atom on average in the coupling's effect on the formation energy.", "The hull is built from a list of measured and predicted phases of these elements, in the same method. Most of those were relaxed by a learned potential and then loosely by DFT, which in a few left the potential's cell as it was.", "Without spin–orbit coupling, which lowers free atoms of Tl, Pb, Bi and Po, the cohesive energy is too high.", "Our list of phases has no other structure of this formula, so none was compared.", "Without spin–orbit coupling, a narrow gap in r²SCAN+rVV10 of a compound of Sb, Te, Hg or Tl can be too wide as well as too narrow.", "With spin–orbit coupling a gap in r²SCAN+rVV10 is usually too narrow, so it needn't be nearer the real one than the gap without."], "structure": {"cell": {"a": 8.075, "c": 6.752}, "sites": [["Tl", "4c", 0, 0.5, 0], ["Mg", "2a", 0, 0, 0], ["Sn", "2b", 0, 0, 0.5], ["Se", "8i", 0.171, 0.171, 0.2573]], "relaxed_in": "r²SCAN+rVV10", "before_relaxation": {"source": "a calculated one, made by putting other elements into a structure from the Materials Project or the Crystallography Open Database and relaxing it with the learned potential PET-OMat", "space_group": "I-42m", "cell": {"a": 8.267, "c": 6.855}, "sites": [["Tl", "4c", 0, 0.5, 0], ["Mg", "2a", 0, 0, 0], ["Sn", "2b", 0, 0, 0.5], ["Se", "8i", 0.1686, 0.1686, 0.2573]]}}, "values": {"formation_energy_eV_per_atom": -0.735, "energy_above_hull_meV_per_atom": 0, "cohesive_energy_eV_per_atom": 3.33, "band_gap_eV": 0.89, "gap_is_direct": true, "least_direct_gap_eV": 0.89, "density_g_per_cm3": 6.54, "volume_Å3_per_atom": 27.52, "magnetic_order": "none", "formation_energy_with_spin_orbit_eV_per_atom": -0.696, "band_gap_with_spin_orbit_eV": 0.68, "least_direct_gap_with_spin_orbit_eV": 0.68, "dimensions_of_bonding": 3, "is_polar": false, "nearest_neighbours_Å": {"Sn–Se": 2.55, "Mg–Se": 2.61, "Tl–Tl": 3.38}, "neighbours": {"Tl": "2 Tl at 3.38 Å and 8 Se (4 at 3.41 and 4 at 3.46 Å)", "Mg": "4 Se at 2.61 Å [MgSe₄ tetrahedron, angles 97 to 116°]", "Sn": "4 Se at 2.55 Å [SnSe₄ tetrahedron, angles 100 to 114°]", "Se": "1 Sn at 2.55 Å, 1 Mg at 2.61 Å and 4 Tl (2 at 3.41 and 2 at 3.46 Å)"}, "shortest_distances_of_other_pairs_Å": {"Mg–Sn": 3.38}, "lowest_mixture_of_other_formulas": [{"formula": "Tl2SnSe3", "space_group": "Pnma", "share_of_atoms": 0.75, "formation_energy_eV_per_atom": -0.482, "structure_is_from": "the Materials Project"}, {"formula": "MgSe", "space_group": "Fm-3m", "share_of_atoms": 0.25, "formation_energy_eV_per_atom": -1.473, "structure_is_from": "the Materials Project"}], "energy_above_that_mixture_meV_per_atom": -6}, "notes_on_the_results": {"notes": ["Through its 8 Se, Tl shares faces with 2 Tl, edges with 4 Tl, 2 Mg and 2 Sn, and corners with 8 Tl, 4 Mg and 4 Sn. Through its 4 Se, Mg shares edges with 4 Tl and 2 Sn, and corners with 8 Tl. Through its 4 Se, Sn shares edges with 4 Tl and 2 Mg, and corners with 8 Tl.", "The formation energy is relative to hcp Tl, hcp Mg, grey Sn and trigonal Se.", "The relaxed crystal is itself among the listed phases, one from our own calculations.", "No moments survive from a start with parallel spins.", "The band gap is direct, at the zone-boundary point k = (1, 0, 0). Here k is in the reciprocal axes of the conventional cell."]}, "run_times": {"relaxation_and_ground_state": ["Our DFT code, r²SCAN+rVV10 single point, 2 runs (8 atoms, 45 k-points): 4 s and 13 s (spin-polarised) on 4 vCPUs.", "Our DFT code, r²SCAN+rVV10 relaxation, 2 runs (8 atoms): 13 s (45 k-points, 7 steps) and 26 s (192 k-points, 4 steps) on 4 vCPUs (Intel Xeon 6975P-C).", "Our DFT code, r²SCAN+rVV10 single point with band energies, 2 runs (8 atoms, 5×5×5 k-mesh): 6 s (bands at 3 k-points) and 36 s (bands at 59 k-points) on 4 vCPUs (Intel Xeon).", "Our DFT code, r²SCAN+rVV10+SOC single point with band energies, 2 runs (8 atoms, 45 k-points): 36 s (with a search for the band edges over many further k-points) and 43 s (bands at 9 k-points) on 4 vCPUs (Intel Xeon 6975P-C).", "Together these used 12 vCPU-minutes."]}}